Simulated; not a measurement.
{"series": "A molecule breaks one of a surface atom's bonds (the proton's relay: none; the surface: Si₀.₅Ge₀.₅(100)-(2×1), with one H on each dimer atom; the site: 5; the bond: to *Si (a back bond); the atom's end groups: H; the atom's bonds to the solid: 3)", "what_changes": "the etchant", "about": "These values are gathered from the members' own records, and the series may have further members that aren't given here. A pair of members is compared in the methods that have both. The methods disagree on it if two put it in opposite orders, each by more than any stated margin, and it's otherwise too close to tell if one is within that margin. Signs are counted likewise. A percentage is null where the mean size is within the margin. Agreement between methods doesn't show that they're right.", "quantities": [{"quantity": "the barrier from the lowest earlier minimum on the surface to the saddle, in eV", "methods_and_checks": [{"for": ["Cl₂", "F₂", "HCl", "H₂O₂"], "about": "Plane-wave PAW DFT on slabs in VASP 6.6.1, with no zero-point terms. A learned potential proposed the structures, r²SCAN+rVV10 converged them, and any other method is a single point on those. Where 17 saddles from the same search were set against experiments, mostly for small molecules on silicon and metals, r²SCAN+rVV10's energy from the gas was off by 0.38 eV on average (70% of their mean size), and too low in 16. Against seven measured activation energies of eliminations from silanes, halodisilanes and germanes in the gas, r²SCAN+rVV10 with zero-point terms was off by 0.18 eV on average (8%), and missed our mark on the changes between like reactions (0.28 eV off, or about 100% of their mean size). On those molecules ωB97M-V (7%) and CCSD(T) (5%) met our marks. The highest step of one atom's removal didn't predict the measured activation energies of eight whole etches of Si and SiO₂, and missed our mark. Three of those, all by halogens or their atoms, had a stage for which no path to a stable product was found, and the other five were off by 0.8 eV on average (about 80%). These checks, and any counts of repeated searches, are from calculations in our DFT code, another code. The quickest 26 of 28 steps that were searched afresh in both codes had the same sort of outcome, though in one a search found only a part of the path. Their r²SCAN+rVV10 barriers and other energies differed by a mean 0.018 eV (under 2%), and by at most 0.05 eV but for two reaction energies (0.13 and 0.28 eV), whose searches probably found different products. The other 2 weren't compared. RPBE has no dispersion term, so can put a state that dispersion binds, as it does a large adsorbed molecule, far too high. The methods' agreement is therefore also counted without it."}, {"for": ["HF", "H₂O"], "about": "Plane-wave PAW DFT on slabs in VASP 6.6.1, with no zero-point terms. A learned potential proposed the structures, r²SCAN+rVV10 converged them, and any other method is a single point on those. Where 17 saddles from the same search were set against experiments, mostly for small molecules on silicon and metals, r²SCAN+rVV10's energy from the gas was off by 0.38 eV on average (70% of their mean size), and too low in 16. Against seven measured activation energies of eliminations from silanes, halodisilanes and germanes in the gas, r²SCAN+rVV10 with zero-point terms was off by 0.18 eV on average (8%), and missed our mark on the changes between like reactions (0.28 eV off, or about 100% of their mean size). On those molecules ωB97M-V (7%) and CCSD(T) (5%) met our marks. The highest step of one atom's removal didn't predict the measured activation energies of eight whole etches of Si and SiO₂, and missed our mark. Three of those, all by halogens or their atoms, had a stage for which no path to a stable product was found, and the other five were off by 0.8 eV on average (about 80%). These checks, and any counts of repeated searches, are from calculations in our DFT code, another code. The quickest 26 of 28 steps that were searched afresh in both codes had the same sort of outcome, though in one a search found only a part of the path. Their r²SCAN+rVV10 barriers and other energies differed by a mean 0.018 eV (under 2%), and by at most 0.05 eV but for two reaction energies (0.13 and 0.28 eV), whose searches probably found different products. The other 2 weren't compared. RPBE has no dispersion term, so can put a state that dispersion binds, as it does a large adsorbed molecule, far too high. The methods' agreement is therefore also counted without it. A value “on a cluster” is a hybrid's on the slab, corrected to the named method on a cluster that is cut from it, and so isn't independent of that hybrid's."}], "members": [{"member": "Cl₂", "note": "No path was found. A search for the etchant's first reaction there has a record of its own."}, {"member": "F₂", "note": "No path was found. A search for the etchant's first reaction there has a record of its own."}, {"member": "HCl", "note": "No path was found."}, {"member": "HF", "note": "Its own record lists a doubt.", "r²SCAN+rVV10": 1.86, "HSE06-D3(BJ)": 2.0, "rev-vdW-DF2": 1.73, "RPBE": 1.78, "ωB97M-V on a cluster": 2.07}, {"member": "H₂O", "note": "Its own record lists a doubt.", "r²SCAN+rVV10": 1.86, "HSE06-D3(BJ)": 1.91, "rev-vdW-DF2": 1.75, "RPBE": 1.81, "ωB97M-V on a cluster": 2.02}, {"member": "H₂O₂", "note": "No path was found. A search for the etchant's first reaction there has a record of its own."}], "agreement": {"margin": 0.03, "all methods but RPBE and ωB97M-V on a cluster": {"on_each_member's_sign": {"agree": 2, "disagree": 0}, "on_each_pair's_order": {"agree": 0, "disagree": 0, "too_close_to_tell": 1}}, "all methods": {"on_each_member's_sign": {"agree": 2, "disagree": 0}, "on_each_pair's_order": {"agree": 0, "disagree": 0, "too_close_to_tell": 1}}, "HSE06-D3(BJ) against r²SCAN+rVV10": {"on_each_member's_sign": {"agree": 2, "disagree": 0}, "on_each_pair's_order": {"agree": 0, "disagree": 0, "too_close_to_tell": 1}, "mean_difference": 0.095, "mean_absolute_difference_as_percent_of_the_mean_size": 5.1, "mean_absolute_difference_in_changes_between_members_as_percent_of_their_mean_size": null}, "rev-vdW-DF2 against r²SCAN+rVV10": {"on_each_member's_sign": {"agree": 2, "disagree": 0}, "on_each_pair's_order": {"agree": 0, "disagree": 0, "too_close_to_tell": 1}, "mean_difference": -0.12, "mean_absolute_difference_as_percent_of_the_mean_size": 6.5, "mean_absolute_difference_in_changes_between_members_as_percent_of_their_mean_size": null}, "RPBE against r²SCAN+rVV10": {"on_each_member's_sign": {"agree": 2, "disagree": 0}, "on_each_pair's_order": {"agree": 0, "disagree": 0, "too_close_to_tell": 1}, "mean_difference": -0.065, "mean_absolute_difference_as_percent_of_the_mean_size": 3.5, "mean_absolute_difference_in_changes_between_members_as_percent_of_their_mean_size": null}, "ωB97M-V on a cluster against r²SCAN+rVV10": {"on_each_member's_sign": {"agree": 2, "disagree": 0}, "on_each_pair's_order": {"agree": 0, "disagree": 0, "too_close_to_tell": 1}, "mean_difference": 0.185, "mean_absolute_difference_as_percent_of_the_mean_size": 9.9, "mean_absolute_difference_in_changes_between_members_as_percent_of_their_mean_size": null}}}, {"quantity": "the largest rise on the whole way from the reactants to the products, any desorption included, in eV", "methods_and_checks": [{"for": ["Cl₂", "F₂", "HCl", "H₂O₂"], "about": "Plane-wave PAW DFT on slabs in VASP 6.6.1, with no zero-point terms. A learned potential proposed the structures, r²SCAN+rVV10 converged them, and any other method is a single point on those. Where 17 saddles from the same search were set against experiments, mostly for small molecules on silicon and metals, r²SCAN+rVV10's energy from the gas was off by 0.38 eV on average (70% of their mean size), and too low in 16. Against seven measured activation energies of eliminations from silanes, halodisilanes and germanes in the gas, r²SCAN+rVV10 with zero-point terms was off by 0.18 eV on average (8%), and missed our mark on the changes between like reactions (0.28 eV off, or about 100% of their mean size). On those molecules ωB97M-V (7%) and CCSD(T) (5%) met our marks. The highest step of one atom's removal didn't predict the measured activation energies of eight whole etches of Si and SiO₂, and missed our mark. Three of those, all by halogens or their atoms, had a stage for which no path to a stable product was found, and the other five were off by 0.8 eV on average (about 80%). These checks, and any counts of repeated searches, are from calculations in our DFT code, another code. The quickest 26 of 28 steps that were searched afresh in both codes had the same sort of outcome, though in one a search found only a part of the path. Their r²SCAN+rVV10 barriers and other energies differed by a mean 0.018 eV (under 2%), and by at most 0.05 eV but for two reaction energies (0.13 and 0.28 eV), whose searches probably found different products. The other 2 weren't compared. RPBE has no dispersion term, so can put a state that dispersion binds, as it does a large adsorbed molecule, far too high. The methods' agreement is therefore also counted without it."}, {"for": ["HF", "H₂O"], "about": "Plane-wave PAW DFT on slabs in VASP 6.6.1, with no zero-point terms. A learned potential proposed the structures, r²SCAN+rVV10 converged them, and any other method is a single point on those. Where 17 saddles from the same search were set against experiments, mostly for small molecules on silicon and metals, r²SCAN+rVV10's energy from the gas was off by 0.38 eV on average (70% of their mean size), and too low in 16. Against seven measured activation energies of eliminations from silanes, halodisilanes and germanes in the gas, r²SCAN+rVV10 with zero-point terms was off by 0.18 eV on average (8%), and missed our mark on the changes between like reactions (0.28 eV off, or about 100% of their mean size). On those molecules ωB97M-V (7%) and CCSD(T) (5%) met our marks. The highest step of one atom's removal didn't predict the measured activation energies of eight whole etches of Si and SiO₂, and missed our mark. Three of those, all by halogens or their atoms, had a stage for which no path to a stable product was found, and the other five were off by 0.8 eV on average (about 80%). These checks, and any counts of repeated searches, are from calculations in our DFT code, another code. The quickest 26 of 28 steps that were searched afresh in both codes had the same sort of outcome, though in one a search found only a part of the path. Their r²SCAN+rVV10 barriers and other energies differed by a mean 0.018 eV (under 2%), and by at most 0.05 eV but for two reaction energies (0.13 and 0.28 eV), whose searches probably found different products. The other 2 weren't compared. RPBE has no dispersion term, so can put a state that dispersion binds, as it does a large adsorbed molecule, far too high. The methods' agreement is therefore also counted without it. A value “on a cluster” is a hybrid's on the slab, corrected to the named method on a cluster that is cut from it, and so isn't independent of that hybrid's."}], "members": [{"member": "Cl₂", "note": "No path was found. A search for the etchant's first reaction there has a record of its own."}, {"member": "F₂", "note": "No path was found. A search for the etchant's first reaction there has a record of its own."}, {"member": "HCl", "note": "No path was found."}, {"member": "HF", "note": "Its own record lists a doubt.", "r²SCAN+rVV10": 1.86, "HSE06-D3(BJ)": 2.0, "rev-vdW-DF2": 1.73, "RPBE": 1.82, "ωB97M-V on a cluster": 2.07}, {"member": "H₂O", "note": "Its own record lists a doubt.", "r²SCAN+rVV10": 1.86, "HSE06-D3(BJ)": 1.91, "rev-vdW-DF2": 1.75, "RPBE": 1.93, "ωB97M-V on a cluster": 2.02}, {"member": "H₂O₂", "note": "No path was found. A search for the etchant's first reaction there has a record of its own."}], "agreement": {"margin": 0.03, "all methods but RPBE and ωB97M-V on a cluster": {"on_each_member's_sign": {"agree": 2, "disagree": 0}, "on_each_pair's_order": {"agree": 0, "disagree": 0, "too_close_to_tell": 1}}, "all methods": {"on_each_member's_sign": {"agree": 2, "disagree": 0}, "on_each_pair's_order": {"agree": 0, "disagree": 1}}, "HSE06-D3(BJ) against r²SCAN+rVV10": {"on_each_member's_sign": {"agree": 2, "disagree": 0}, "on_each_pair's_order": {"agree": 0, "disagree": 0, "too_close_to_tell": 1}, "mean_difference": 0.095, "mean_absolute_difference_as_percent_of_the_mean_size": 5.1, "mean_absolute_difference_in_changes_between_members_as_percent_of_their_mean_size": null}, "rev-vdW-DF2 against r²SCAN+rVV10": {"on_each_member's_sign": {"agree": 2, "disagree": 0}, "on_each_pair's_order": {"agree": 0, "disagree": 0, "too_close_to_tell": 1}, "mean_difference": -0.12, "mean_absolute_difference_as_percent_of_the_mean_size": 6.5, "mean_absolute_difference_in_changes_between_members_as_percent_of_their_mean_size": null}, "RPBE against r²SCAN+rVV10": {"on_each_member's_sign": {"agree": 2, "disagree": 0}, "on_each_pair's_order": {"agree": 0, "disagree": 0, "too_close_to_tell": 1}, "mean_difference": 0.015, "mean_absolute_difference_as_percent_of_the_mean_size": 3.0, "mean_absolute_difference_in_changes_between_members_as_percent_of_their_mean_size": null}, "ωB97M-V on a cluster against r²SCAN+rVV10": {"on_each_member's_sign": {"agree": 2, "disagree": 0}, "on_each_pair's_order": {"agree": 0, "disagree": 0, "too_close_to_tell": 1}, "mean_difference": 0.185, "mean_absolute_difference_as_percent_of_the_mean_size": 9.9, "mean_absolute_difference_in_changes_between_members_as_percent_of_their_mean_size": null}}}, {"quantity": "the saddle's energy from the gas, in eV", "methods_and_checks": [{"for": ["Cl₂", "F₂", "HCl", "H₂O₂"], "about": "Plane-wave PAW DFT on slabs in VASP 6.6.1, with no zero-point terms. A learned potential proposed the structures, r²SCAN+rVV10 converged them, and any other method is a single point on those. Where 17 saddles from the same search were set against experiments, mostly for small molecules on silicon and metals, r²SCAN+rVV10's energy from the gas was off by 0.38 eV on average (70% of their mean size), and too low in 16. Against seven measured activation energies of eliminations from silanes, halodisilanes and germanes in the gas, r²SCAN+rVV10 with zero-point terms was off by 0.18 eV on average (8%), and missed our mark on the changes between like reactions (0.28 eV off, or about 100% of their mean size). On those molecules ωB97M-V (7%) and CCSD(T) (5%) met our marks. The highest step of one atom's removal didn't predict the measured activation energies of eight whole etches of Si and SiO₂, and missed our mark. Three of those, all by halogens or their atoms, had a stage for which no path to a stable product was found, and the other five were off by 0.8 eV on average (about 80%). These checks, and any counts of repeated searches, are from calculations in our DFT code, another code. The quickest 26 of 28 steps that were searched afresh in both codes had the same sort of outcome, though in one a search found only a part of the path. Their r²SCAN+rVV10 barriers and other energies differed by a mean 0.018 eV (under 2%), and by at most 0.05 eV but for two reaction energies (0.13 and 0.28 eV), whose searches probably found different products. The other 2 weren't compared. RPBE has no dispersion term, so can put a state that dispersion binds, as it does a large adsorbed molecule, far too high. The methods' agreement is therefore also counted without it."}, {"for": ["HF", "H₂O"], "about": "Plane-wave PAW DFT on slabs in VASP 6.6.1, with no zero-point terms. A learned potential proposed the structures, r²SCAN+rVV10 converged them, and any other method is a single point on those. Where 17 saddles from the same search were set against experiments, mostly for small molecules on silicon and metals, r²SCAN+rVV10's energy from the gas was off by 0.38 eV on average (70% of their mean size), and too low in 16. Against seven measured activation energies of eliminations from silanes, halodisilanes and germanes in the gas, r²SCAN+rVV10 with zero-point terms was off by 0.18 eV on average (8%), and missed our mark on the changes between like reactions (0.28 eV off, or about 100% of their mean size). On those molecules ωB97M-V (7%) and CCSD(T) (5%) met our marks. The highest step of one atom's removal didn't predict the measured activation energies of eight whole etches of Si and SiO₂, and missed our mark. Three of those, all by halogens or their atoms, had a stage for which no path to a stable product was found, and the other five were off by 0.8 eV on average (about 80%). These checks, and any counts of repeated searches, are from calculations in our DFT code, another code. The quickest 26 of 28 steps that were searched afresh in both codes had the same sort of outcome, though in one a search found only a part of the path. Their r²SCAN+rVV10 barriers and other energies differed by a mean 0.018 eV (under 2%), and by at most 0.05 eV but for two reaction energies (0.13 and 0.28 eV), whose searches probably found different products. The other 2 weren't compared. RPBE has no dispersion term, so can put a state that dispersion binds, as it does a large adsorbed molecule, far too high. The methods' agreement is therefore also counted without it. A value “on a cluster” is a hybrid's on the slab, corrected to the named method on a cluster that is cut from it, and so isn't independent of that hybrid's."}], "members": [{"member": "Cl₂", "note": "No path was found. A search for the etchant's first reaction there has a record of its own."}, {"member": "F₂", "note": "No path was found. A search for the etchant's first reaction there has a record of its own."}, {"member": "HCl", "note": "No path was found."}, {"member": "HF", "note": "Its own record lists a doubt.", "r²SCAN+rVV10": 1.62, "HSE06-D3(BJ)": 1.8, "rev-vdW-DF2": 1.53, "RPBE": 1.82, "ωB97M-V on a cluster": 1.88}, {"member": "H₂O", "note": "Its own record lists a doubt.", "r²SCAN+rVV10": 1.6, "HSE06-D3(BJ)": 1.68, "rev-vdW-DF2": 1.53, "RPBE": 1.93, "ωB97M-V on a cluster": 1.77}, {"member": "H₂O₂", "note": "No path was found. A search for the etchant's first reaction there has a record of its own."}], "agreement": {"margin": 0.03, "all methods but RPBE and ωB97M-V on a cluster": {"on_each_member's_sign": {"agree": 2, "disagree": 0}, "on_each_pair's_order": {"agree": 0, "disagree": 0, "too_close_to_tell": 1}}, "all methods": {"on_each_member's_sign": {"agree": 2, "disagree": 0}, "on_each_pair's_order": {"agree": 0, "disagree": 1}}, "HSE06-D3(BJ) against r²SCAN+rVV10": {"on_each_member's_sign": {"agree": 2, "disagree": 0}, "on_each_pair's_order": {"agree": 0, "disagree": 0, "too_close_to_tell": 1}, "mean_difference": 0.13, "mean_absolute_difference_as_percent_of_the_mean_size": 8.1, "mean_absolute_difference_in_changes_between_members_as_percent_of_their_mean_size": null}, "rev-vdW-DF2 against r²SCAN+rVV10": {"on_each_member's_sign": {"agree": 2, "disagree": 0}, "on_each_pair's_order": {"agree": 0, "disagree": 0, "too_close_to_tell": 1}, "mean_difference": -0.08, "mean_absolute_difference_as_percent_of_the_mean_size": 5.0, "mean_absolute_difference_in_changes_between_members_as_percent_of_their_mean_size": null}, "RPBE against r²SCAN+rVV10": {"on_each_member's_sign": {"agree": 2, "disagree": 0}, "on_each_pair's_order": {"agree": 0, "disagree": 0, "too_close_to_tell": 1}, "mean_difference": 0.265, "mean_absolute_difference_as_percent_of_the_mean_size": 16.5, "mean_absolute_difference_in_changes_between_members_as_percent_of_their_mean_size": null}, "ωB97M-V on a cluster against r²SCAN+rVV10": {"on_each_member's_sign": {"agree": 2, "disagree": 0}, "on_each_pair's_order": {"agree": 0, "disagree": 0, "too_close_to_tell": 1}, "mean_difference": 0.215, "mean_absolute_difference_as_percent_of_the_mean_size": 13.4, "mean_absolute_difference_in_changes_between_members_as_percent_of_their_mean_size": null}}}, {"quantity": "the reaction energy, in eV", "methods_and_checks": [{"for": ["Cl₂", "F₂", "HCl", "H₂O₂"], "about": "Plane-wave PAW DFT on slabs in VASP 6.6.1, with no zero-point terms. A learned potential proposed the structures, r²SCAN+rVV10 converged them, and any other method is a single point on those. Where 17 saddles from the same search were set against experiments, mostly for small molecules on silicon and metals, r²SCAN+rVV10's energy from the gas was off by 0.38 eV on average (70% of their mean size), and too low in 16. Against seven measured activation energies of eliminations from silanes, halodisilanes and germanes in the gas, r²SCAN+rVV10 with zero-point terms was off by 0.18 eV on average (8%), and missed our mark on the changes between like reactions (0.28 eV off, or about 100% of their mean size). On those molecules ωB97M-V (7%) and CCSD(T) (5%) met our marks. The highest step of one atom's removal didn't predict the measured activation energies of eight whole etches of Si and SiO₂, and missed our mark. Three of those, all by halogens or their atoms, had a stage for which no path to a stable product was found, and the other five were off by 0.8 eV on average (about 80%). These checks, and any counts of repeated searches, are from calculations in our DFT code, another code. The quickest 26 of 28 steps that were searched afresh in both codes had the same sort of outcome, though in one a search found only a part of the path. Their r²SCAN+rVV10 barriers and other energies differed by a mean 0.018 eV (under 2%), and by at most 0.05 eV but for two reaction energies (0.13 and 0.28 eV), whose searches probably found different products. The other 2 weren't compared. RPBE has no dispersion term, so can put a state that dispersion binds, as it does a large adsorbed molecule, far too high. The methods' agreement is therefore also counted without it."}, {"for": ["HF", "H₂O"], "about": "Plane-wave PAW DFT on slabs in VASP 6.6.1, with no zero-point terms. A learned potential proposed the structures, r²SCAN+rVV10 converged them, and any other method is a single point on those. Where 17 saddles from the same search were set against experiments, mostly for small molecules on silicon and metals, r²SCAN+rVV10's energy from the gas was off by 0.38 eV on average (70% of their mean size), and too low in 16. Against seven measured activation energies of eliminations from silanes, halodisilanes and germanes in the gas, r²SCAN+rVV10 with zero-point terms was off by 0.18 eV on average (8%), and missed our mark on the changes between like reactions (0.28 eV off, or about 100% of their mean size). On those molecules ωB97M-V (7%) and CCSD(T) (5%) met our marks. The highest step of one atom's removal didn't predict the measured activation energies of eight whole etches of Si and SiO₂, and missed our mark. Three of those, all by halogens or their atoms, had a stage for which no path to a stable product was found, and the other five were off by 0.8 eV on average (about 80%). These checks, and any counts of repeated searches, are from calculations in our DFT code, another code. The quickest 26 of 28 steps that were searched afresh in both codes had the same sort of outcome, though in one a search found only a part of the path. Their r²SCAN+rVV10 barriers and other energies differed by a mean 0.018 eV (under 2%), and by at most 0.05 eV but for two reaction energies (0.13 and 0.28 eV), whose searches probably found different products. The other 2 weren't compared. RPBE has no dispersion term, so can put a state that dispersion binds, as it does a large adsorbed molecule, far too high. The methods' agreement is therefore also counted without it. A value “on a cluster” is a hybrid's on the slab, corrected to the named method on a cluster that is cut from it, and so isn't independent of that hybrid's."}], "members": [{"member": "Cl₂", "note": "Its own record lists a doubt. A search for the etchant's first reaction there has a record of its own.", "r²SCAN+rVV10": -1.96, "HSE06-D3(BJ)": -1.88, "rev-vdW-DF2": -1.89, "RPBE": -1.1}, {"member": "F₂", "note": "Its own record lists a doubt. A search for the etchant's first reaction there has a record of its own.", "r²SCAN+rVV10": -6.18, "HSE06-D3(BJ)": -5.93, "rev-vdW-DF2": -5.92, "RPBE": -5.42}, {"member": "HCl", "note": "Its own record lists a doubt. It's to the lowest product found. The first search's product gives +0.02 eV in r²SCAN+rVV10. ", "r²SCAN+rVV10": -0.1, "HSE06-D3(BJ)": -0.05, "rev-vdW-DF2": -0.13, "RPBE": 0.3}, {"member": "HF", "note": "Its own record lists a doubt. It's to the lowest product found. The path's own is +0.24 eV in r²SCAN+rVV10. ", "r²SCAN+rVV10": 0.04, "HSE06-D3(BJ)": 0.24, "rev-vdW-DF2": 0.07, "RPBE": 0.39}, {"member": "H₂O", "note": "Its own record lists a doubt. It's to the lowest product found. The path's own is +0.61 eV in r²SCAN+rVV10. ", "r²SCAN+rVV10": 0.48, "HSE06-D3(BJ)": 0.63, "rev-vdW-DF2": 0.47, "RPBE": 0.86}, {"member": "H₂O₂", "note": "Its own record lists a doubt. A search for the etchant's first reaction there has a record of its own.", "r²SCAN+rVV10": -3.58, "HSE06-D3(BJ)": -3.37, "rev-vdW-DF2": -3.4, "RPBE": -2.75}], "agreement": {"margin": 0.03, "all methods but RPBE": {"on_each_member's_sign": {"agree": 6, "disagree": 0}, "on_each_pair's_order": {"agree": 15, "disagree": 0}}, "all methods": {"on_each_member's_sign": {"agree": 5, "disagree": 1}, "on_each_pair's_order": {"agree": 15, "disagree": 0}}, "HSE06-D3(BJ) against r²SCAN+rVV10": {"on_each_member's_sign": {"agree": 6, "disagree": 0}, "on_each_pair's_order": {"agree": 15, "disagree": 0}, "mean_difference": 0.157, "mean_absolute_difference_as_percent_of_the_mean_size": 7.6, "mean_absolute_difference_in_changes_between_members_as_percent_of_their_mean_size": 3.1}, "rev-vdW-DF2 against r²SCAN+rVV10": {"on_each_member's_sign": {"agree": 6, "disagree": 0}, "on_each_pair's_order": {"agree": 15, "disagree": 0}, "mean_difference": 0.0833, "mean_absolute_difference_as_percent_of_the_mean_size": 4.7, "mean_absolute_difference_in_changes_between_members_as_percent_of_their_mean_size": 4.5}, "RPBE against r²SCAN+rVV10": {"on_each_member's_sign": {"agree": 5, "disagree": 1}, "on_each_pair's_order": {"agree": 15, "disagree": 0}, "mean_difference": 0.597, "mean_absolute_difference_as_percent_of_the_mean_size": 29.0, "mean_absolute_difference_in_changes_between_members_as_percent_of_their_mean_size": 9.3}}}, {"quantity": "the adsorption energy, in eV", "methods_and_checks": [{"for": ["HCl"], "about": "Plane-wave PAW DFT on slabs in VASP 6.6.1, with no zero-point terms. A learned potential proposed the structures, r²SCAN+rVV10 converged them, and any other method is a single point on those. Where 17 saddles from the same search were set against experiments, mostly for small molecules on silicon and metals, r²SCAN+rVV10's energy from the gas was off by 0.38 eV on average (70% of their mean size), and too low in 16. Against seven measured activation energies of eliminations from silanes, halodisilanes and germanes in the gas, r²SCAN+rVV10 with zero-point terms was off by 0.18 eV on average (8%), and missed our mark on the changes between like reactions (0.28 eV off, or about 100% of their mean size). On those molecules ωB97M-V (7%) and CCSD(T) (5%) met our marks. The highest step of one atom's removal didn't predict the measured activation energies of eight whole etches of Si and SiO₂, and missed our mark. Three of those, all by halogens or their atoms, had a stage for which no path to a stable product was found, and the other five were off by 0.8 eV on average (about 80%). These checks, and any counts of repeated searches, are from calculations in our DFT code, another code. The quickest 26 of 28 steps that were searched afresh in both codes had the same sort of outcome, though in one a search found only a part of the path. Their r²SCAN+rVV10 barriers and other energies differed by a mean 0.018 eV (under 2%), and by at most 0.05 eV but for two reaction energies (0.13 and 0.28 eV), whose searches probably found different products. The other 2 weren't compared. RPBE has no dispersion term, so can put a state that dispersion binds, as it does a large adsorbed molecule, far too high. The methods' agreement is therefore also counted without it."}, {"for": ["HF", "H₂O"], "about": "Plane-wave PAW DFT on slabs in VASP 6.6.1, with no zero-point terms. A learned potential proposed the structures, r²SCAN+rVV10 converged them, and any other method is a single point on those. Where 17 saddles from the same search were set against experiments, mostly for small molecules on silicon and metals, r²SCAN+rVV10's energy from the gas was off by 0.38 eV on average (70% of their mean size), and too low in 16. Against seven measured activation energies of eliminations from silanes, halodisilanes and germanes in the gas, r²SCAN+rVV10 with zero-point terms was off by 0.18 eV on average (8%), and missed our mark on the changes between like reactions (0.28 eV off, or about 100% of their mean size). On those molecules ωB97M-V (7%) and CCSD(T) (5%) met our marks. The highest step of one atom's removal didn't predict the measured activation energies of eight whole etches of Si and SiO₂, and missed our mark. Three of those, all by halogens or their atoms, had a stage for which no path to a stable product was found, and the other five were off by 0.8 eV on average (about 80%). These checks, and any counts of repeated searches, are from calculations in our DFT code, another code. The quickest 26 of 28 steps that were searched afresh in both codes had the same sort of outcome, though in one a search found only a part of the path. Their r²SCAN+rVV10 barriers and other energies differed by a mean 0.018 eV (under 2%), and by at most 0.05 eV but for two reaction energies (0.13 and 0.28 eV), whose searches probably found different products. The other 2 weren't compared. RPBE has no dispersion term, so can put a state that dispersion binds, as it does a large adsorbed molecule, far too high. The methods' agreement is therefore also counted without it. A value “on a cluster” is a hybrid's on the slab, corrected to the named method on a cluster that is cut from it, and so isn't independent of that hybrid's."}], "members": [{"member": "HCl", "note": "Its own record lists a doubt.", "r²SCAN+rVV10": -0.17, "HSE06-D3(BJ)": -0.22, "rev-vdW-DF2": -0.18, "RPBE": 0.13}, {"member": "HF", "note": "Its own record lists a doubt.", "r²SCAN+rVV10": -0.24, "HSE06-D3(BJ)": -0.19, "rev-vdW-DF2": -0.2, "RPBE": 0.04, "ωB97M-V on a cluster": -0.19}, {"member": "H₂O", "note": "Its own record lists a doubt.", "r²SCAN+rVV10": -0.25, "HSE06-D3(BJ)": -0.23, "rev-vdW-DF2": -0.22, "RPBE": 0.12, "ωB97M-V on a cluster": -0.25}], "agreement": {"margin": 0.03, "all methods but RPBE and ωB97M-V on a cluster": {"on_each_member's_sign": {"agree": 3, "disagree": 0}, "on_each_pair's_order": {"agree": 0, "disagree": 0, "too_close_to_tell": 3}}, "all methods": {"on_each_member's_sign": {"agree": 0, "disagree": 3}, "on_each_pair's_order": {"agree": 0, "disagree": 1, "too_close_to_tell": 2}}, "HSE06-D3(BJ) against r²SCAN+rVV10": {"on_each_member's_sign": {"agree": 3, "disagree": 0}, "on_each_pair's_order": {"agree": 0, "disagree": 0, "too_close_to_tell": 3}, "mean_difference": 0.00667, "mean_absolute_difference_as_percent_of_the_mean_size": 18.2, "mean_absolute_difference_in_changes_between_members_as_percent_of_their_mean_size": 125.0}, "rev-vdW-DF2 against r²SCAN+rVV10": {"on_each_member's_sign": {"agree": 3, "disagree": 0}, "on_each_pair's_order": {"agree": 1, "disagree": 0, "too_close_to_tell": 2}, "mean_difference": 0.02, "mean_absolute_difference_as_percent_of_the_mean_size": 12.1, "mean_absolute_difference_in_changes_between_members_as_percent_of_their_mean_size": 62.5}, "RPBE against r²SCAN+rVV10": {"on_each_member's_sign": {"agree": 0, "disagree": 3}, "on_each_pair's_order": {"agree": 1, "disagree": 0, "too_close_to_tell": 2}, "mean_difference": 0.317, "mean_absolute_difference_as_percent_of_the_mean_size": 143.9, "mean_absolute_difference_in_changes_between_members_as_percent_of_their_mean_size": 112.5}, "ωB97M-V on a cluster against r²SCAN+rVV10": {"on_each_member's_sign": {"agree": 2, "disagree": 0}, "on_each_pair's_order": {"agree": 0, "disagree": 0, "too_close_to_tell": 1}, "mean_difference": 0.025, "mean_absolute_difference_as_percent_of_the_mean_size": 10.2, "mean_absolute_difference_in_changes_between_members_as_percent_of_their_mean_size": null}}}]}